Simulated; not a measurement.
{"formula": "PdSeO3", "space_group": "Pnma", "property": "refractive index and optical absorption", "method": {"name": "r²SCAN by independent particles, moved to HSE06's gap, without excitons, local fields, phonons or spin–orbit coupling", "program": "dft", "known_error": "In our tests on 54 crystals with direct gaps over 1.2 eV, it missed the refractive index measured below the gap by 3% on average, while Abbe numbers were about a quarter too high, and absorption near the edge was often only half the measured."}, "notes": ["If this gap lies between the filled and the empty d levels of Pd, excitations within that shell can absorb light far below it.", "The onsets share the error of HSE06's gap. We have no test on such crystals, and in our tests on nine compounds of Pd, Pt or Ir without moments, none an oxide, fluoride or chloride, HSE06 missed the measured gap by 0.3 eV on average, either way.", "The remaining notes are on the crystal's structure and ground state.", "In our tests on compounds of Rh, Ir, Pd, Pt or Au with oxygen or a halogen, the gap in r²SCAN was typically 30 to 50% narrower than HSE06's, which may itself be too wide."], "structure": {"cell": {"a": 6.716, "b": 7.009, "c": 5.904}, "sites": [["Pd", "4a", 0, 0, 0], ["Se", "4c", 0.0665, 0.25, 0.4632], ["O", "4c", 0.0756, 0.25, 0.154], ["O", "8d", 0.2081, 0.0571, 0.5177]], "relaxed_in": "r²SCAN", "starting_structure": "a calculated one from the Alexandria database"}, "values": {"refractive_index_at_long_wavelengths": 2.26, "electronic_permittivity": 5.1, "refractive_index_at_589_nm": 2.38, "refractive_index_at_589_nm_by_polarisation": {"along a": 2.37, "along b": 2.55, "along c": 2.19}, "birefringence_at_long_wavelengths": 0.302, "birefringence_at_589_nm": 0.362, "abbe_number": 13, "onset_of_direct_absorption_at_1_per_μm_eV": 3.29, "onset_above_band_gap_eV": 0.46, "onset_of_direct_absorption_at_10_per_μm_eV": 3.49, "direct_absorption_at_589_nm_per_μm": 0, "efficiency_of_an_ideal_solar_cell_0.5_μm_thick_by_direct_absorption_percent": 2.1}, "ground_state": {"method": "r²SCAN", "program": "dft", "energy_above_hull_meV_per_atom": 20, "magnetic_order": "none"}, "notes_on_the_results": {"notes": ["Every transition is moved up by 1.54 eV, which makes the least direct gap 3.15 eV, as in HSE06. The band gap in HSE06 is 2.83 eV, and without phonons nothing is absorbed between the two.", "The transition across r²SCAN's least direct gap, at Γ, is forbidden or nearly so: its Kane energy 2|p|²/m is under 0.01 eV. The first transition at that point whose mean Kane energy is 1 eV or more lies 2.72 eV higher.", "Some polarisation reaches 1 per μm at 3.23 eV, and at 3.39 eV all of them do, a spread of 0.16 eV. By axis, it is first reached at 3.39 eV along a, 3.31 eV along b and 3.23 eV along c.", "Up to 10 eV, the mean ε₂, smoothed by 0.1 eV, has peaks of 4.8 at 4.0 eV and 6.9 at 6.2 eV.", "Sunlight (AM1.5G) offers 2.9 mA/cm² above the band gap of 2.83 eV, of which a film 500 nm thick on a mirror, with no reflection at its front, absorbs 0.9 by direct transitions. With only the radiative loss of a perfect absorber with that gap, a film's efficiency would be 2.1%. With so indirect a gap a real film also absorbs with a phonon's help, as silicon does, and could be far more efficient.", "The remaining notes are on the crystal's structure and ground state.", "The crystal lies 20 meV per atom above another structure of this formula, a measured one (COD 4333283) in space group P2_1/m."]}, "run_times": {"this_property": ["HSE06 single point with band energies (20 atoms, 54 k-points, bands at 6 k-points): 27 s on 16 vCPUs (AMD EPYC).", "r²SCAN single point with independent-particle optics (20 atoms, 72 k-points, 36-point k-mesh for the optics, 184 bands, k·p interpolation between the k-points): 1.7 min on 4 vCPUs (AMD EPYC).", "r²SCAN single point with independent-particle optics (20 atoms, 72 k-points, 1 k-point for the optics, 49 empty bands): 29 s on 4 vCPUs (AMD EPYC).", "Together these used 16 vCPU-minutes."]}}